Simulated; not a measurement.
{"formula": "RbHgF4", "space_group": "C2/c", "property": "band gap", "method": {"name": "HSE06, without phonons or spin–orbit coupling, but for the values that name the coupling", "program": "dft", "known_error": "We have no test on such magnets, and in our tests on 44 magnetic insulators of 3d metals HSE06 missed the measured gap by 0.7 eV on average."}, "notes": ["Whether the gap is direct is judged in the zone of the magnetic cell, which is twice as large as the crystal's primitive cell and folds its bands.", "That is with the moments along c, and is only an estimate, since a magnet's band edges may be other states in the two methods.", "The remaining notes are on the crystal's structure and ground state.", "r²SCAN can choose the wrong magnetic order, or give one to a crystal that really has none."], "caution": "The crystal's structure or ground state is in some doubt; see the notes after the results.", "values": {"band_gap_eV": 2.24, "gap_type": "indirect, but nearly direct", "least_direct_gap_eV": 2.27, "band_gap_with_spin_orbit_eV": 2.2, "sizes_of_the_largest_moments_within_atomic_spheres_μB": {"Hg": 0.35, "F": 0.17}}, "structure": {"cell": {"a": 13.599, "b": 5.877, "c": 6.037, "beta": 113.57}, "sites": [["Rb", "4e", 0, 0.2215, 0.25], ["Hg", "4c", 0.25, 0.25, 0], ["F", "8f", 0.1112, 0.3938, 0.9805], ["F", "8f", 0.1688, 0.0583, 0.691]], "relaxed_in": "r²SCAN", "starting_structure": "a calculated one from the Alexandria database"}, "ground_state": {"method": "r²SCAN", "program": "dft", "energy_above_hull_meV_per_atom": 0, "band_gap_eV": 0.95, "band_gap_with_spin_orbit_eV": 0.91, "magnetic_order": "antiferromagnetic", "kind_of_order_is_decided_in_this_method": false}, "notes_on_the_results": {"notes": ["The gap with spin–orbit coupling is HSE06's, less the 0.04 eV that the coupling takes from the gap in r²SCAN on this structure.", "The remaining notes are on the crystal's structure and ground state.", "The magnetic order is undecided, since the lowest states are too close to rank with confidence.", "The gap depends on the order: in r²SCAN and on the same k-points, another state, with a net moment of 1.0 μB per formula unit, has a gap that is 0.06 eV narrower."]}, "run_times": {"this_property": ["HSE06 single point with band energies (24 atoms, 18 k-points, bands at 7 k-points, spin-polarised): 99 s on 16 vCPUs (Intel Xeon)."]}}